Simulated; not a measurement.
{"formula": "K3TbGe3O8(OH)2", "space_group": "Pnma", "property": "relaxed structure and formation energy", "method": {"name": "r²SCAN", "program": "our DFT code", "known_error": "On compounds of trivalent lanthanides with 4f in the core in our tests, it missed measured volumes by 1.5% and five formation enthalpies by 0.1 eV per atom on average. Its competing phases and elements may have used any of our builds. Put on one zero, their energies agreed within 0.13 meV per atom in nine of ten, but about one magnetic run in fifty ended in another state."}, "notes": ["The hull is built from a list of measured and predicted phases of these elements, in the same method. Most of those were relaxed by a learned potential and then loosely by DFT, which in a few left the potential's cell as it was.", "A label such as K1 counts that element's sites, in the structure's order.", "Our list of phases has no other structure of this formula, so none was compared.", "Tb is calculated as trivalent, with its 4f electrons held in the core, so their moment and levels are left out. Its PAW file is pslibrary's, regenerated with an added f projector that was set by agreement with VASP.", "Holding 4f in the core leaves false steps in formation energy from one lanthanide to the next. In our tests against measurement, and relative to La₂O₃, the sesquioxides in plain r²SCAN are bound too weakly by 0.4 eV for each Pr, 0.25 for Nd and 0.1 for Sm, and too strongly by up to 0.1 for Tb to Er and 0.2 for Tm. Gd's and Lu's, with 4f in the valence, are 0.15 and 0.2 too weak on that scale. The steps are smaller in alloys. The energy above the hull mostly cancels these steps. A frozen 4f shell overstates the lanthanides' contraction. In our r²SCAN tests against measured cells, insulators' volumes were typically 2% too large with Pr or Nd and 1 to 2% too small with Dy to Tm, against 0.5% too large with Y, La or Lu. Tb's filled 4f level can really lie above the anions' bands, and narrow the gap greatly. Tb₂O₃'s measured optical gap is 3.8 eV (quoted by Gillen et al., arXiv:1208.0503), while in our test HSE06 gave 5.1 with Tb's 4f shell frozen.", "The gap in r²SCAN is usually too narrow, unless a real 4f level lies inside it."], "structure": {"cell": {"a": 13.702, "b": 13.609, "c": 6.052}, "sites": [["K", "4c", 0.1293, 0.25, 0.0802], ["K", "8d", 0.1324, 0.0177, 0.4133], ["Tb", "4c", 0.458, 0.25, 0.9146], ["Ge", "4c", 0.2447, 0.25, 0.589], ["Ge", "8d", 0.0992, 0.599, 0.9112], ["O", "4c", 0.1198, 0.25, 0.5782], ["O", "4c", 0.2968, 0.25, 0.8465], ["O", "8d", 0.0324, 0.6298, 0.1448], ["O", "8d", 0.0401, 0.6269, 0.6677], ["O", "8d", 0.131, 0.029, 0.9148], ["O", "8d", 0.2195, 0.6473, 0.9228], ["H", "8d", 0.0711, 0.0687, 0.8832]], "relaxed_in": "r²SCAN", "before_relaxation": {"source": "a measured one from the Crystallography Open Database", "space_group": "Pnma", "cell": {"a": 13.655, "b": 13.654, "c": 6.059}, "sites": [["K", "4c", 0.1306, 0.25, 0.0829], ["K", "8d", 0.1355, 0.0157, 0.4102], ["Tb", "4c", 0.4583, 0.25, 0.9112], ["Ge", "4c", 0.2445, 0.25, 0.5864], ["Ge", "8d", 0.0992, 0.6002, 0.9081], ["O", "4c", 0.1201, 0.25, 0.5753], ["O", "4c", 0.2961, 0.25, 0.842], ["O", "8d", 0.0319, 0.6305, 0.1397], ["O", "8d", 0.0411, 0.627, 0.665], ["O", "8d", 0.132, 0.0263, 0.9125], ["O", "8d", 0.2189, 0.6484, 0.9225], ["H", "8d", 0.0839, 0.0608, 0.8835]]}}, "values": {"formation_energy_eV_per_atom": -2.1, "energy_above_hull_meV_per_atom": 0, "band_gap_eV": 4.51, "gap_is_direct": true, "least_direct_gap_eV": 4.51, "density_g_per_cm3": 3.86, "volume_Å3_per_atom": 14.85, "magnetic_order_without_4f_moments": "none", "dimensions_of_bonding": 3, "is_polar": false, "nearest_neighbours_Å": {"O–H": 1.0, "Ge–O": 1.71, "Tb–O": 2.22, "K–O": 2.69}, "neighbours": {"K1": "11 O at 2.70 to 3.25 Å", "K2": "8 O at 2.69 to 3.32 Å [2 more O at 3.79 to 3.82 Å]", "Tb": "6 O at 2.22 to 2.32 Å [TbO₆ octahedron, angles 86 to 98°]", "Ge1 and Ge2": "4 O at 1.71 to 1.80 Å [GeO₄ tetrahedron, angles 98 to 117°]", "O1": "1 Ge at 1.71 Å, 1 Tb at 2.22 Å and 4 K (1 at 3.02, 1 at 3.04 and 2 at 3.32 Å)", "O2": "1 Ge at 1.71 Å, 1 Tb at 2.25 Å and 1 K at 2.70 Å", "O3": "1 H at 1.65 Å (bonded to another atom), 1 Ge at 1.74 Å, 1 Tb at 2.32 Å and 2 K at 2.92 and 3.07 Å", "O4": "1 Ge at 1.72 Å, 1 Tb at 2.27 Å and 3 K (1 at 2.80, 1 at 2.83 and 1 at 3.24 Å)", "O5": "1 H at 1.00 Å, 1 Ge at 1.80 Å and 4 K at 3.02 to 3.30 Å", "O6": "2 Ge at 1.78 and 1.79 Å (124° apart) and 2 K at 2.69 and 3.25 Å", "H": "1 O at 1.00 Å, facing 1 O at 1.65 Å (O–H···O 174°)"}, "shortest_distances_of_other_pairs_Å": {"Ge–Ge": 3.16, "K–Ge": 3.37, "Tb–Ge": 3.53, "K–K": 3.75, "K–Tb": 3.8}, "lowest_mixture_of_other_formulas": [{"formula": "KGeO2(OH)", "space_group": "Cmc2_1", "share_of_atoms": 0.316, "formation_energy_eV_per_atom": -1.727, "structure_is_by_analogy": true}, {"formula": "Tb2Ge2O7", "space_group": "P4_12_12", "share_of_atoms": 0.289, "formation_energy_eV_per_atom": -2.853, "structure_is_from": "the Materials Project"}, {"formula": "K2GeO3", "space_group": "Cmce", "share_of_atoms": 0.263, "formation_energy_eV_per_atom": -1.932, "structure_is_by_analogy": true}, {"formula": "K2Ge(OH)6", "space_group": "R-3", "share_of_atoms": 0.132, "formation_energy_eV_per_atom": -1.443, "structure_is_from": "OQMD"}], "energy_above_that_mixture_meV_per_atom": -30}, "measured": ["Measured at an unlisted temperature: a = 13.655 Å, b = 13.654 Å and c = 6.059 Å (Liu et al., RSC Advances, 2014; COD 7216744). The relaxed volume is 0.1% smaller. In the measured cell, the relaxed fractional coordinates put every atom but H within 0.06 Å of its measured place, and every H within 0.21 Å. A measured place of H is often rough, above all where it was found with X-rays, which hardly see H and put it too near the atom that it is bonded to."], "notes_on_the_results": {"notes": ["DFT reaches this structure both by itself and after a learned potential has taken the relaxation's first steps. No distortion of lower symmetry was looked for, except any that an order of spins or orbitals brings, so the crystal may be unstable against one.", "Through its 6 O, Tb shares corners with 6 Ge. Through its 4 O, Ge1 shares corners with 2 Tb and 2 Ge (Ge–O–Ge 124°). Through its 4 O, Ge2 shares corners with 2 Tb and 1 Ge (Ge–O–Ge 124°). That count leaves out K.", "The formation energy is relative to bcc K, hcp Tb (taken without spin, though weak 5d moments would lower that metal by about 20 meV per atom in r²SCAN with 4f frozen), diamond Ge, O₂ molecules and H₂ molecules.", "The relaxed crystal is itself among the listed phases, one from the Materials Project, and the Materials Project or the COD lists a sample in its space group.", "No moments survive from a start with parallel spins.", "The band gap is direct, at Γ. The valence bands are as high at a point near k = (0, 0, 0.29), to within 0.01 eV. Here k is in the reciprocal axes of the conventional cell."]}, "run_times": {"relaxation_and_ground_state": ["The learned potential PET-OMat, first guess at the structure, which DFT may not use (76 atoms): 22 s on 4 vCPUs (Intel Xeon).", "Our DFT code, r²SCAN single point, 3 runs (76 atoms): from 22 s to 34 s (both of those: 8 k-points, spin-polarised) on 16 vCPUs (AMD EPYC), summing to 85 s.", "Our DFT code, r²SCAN relaxation, 2 runs (76 atoms): 28 s (6 k-points, 8 steps) and 36 s (8 k-points, 7 steps) on 16 vCPUs (AMD EPYC).", "Our DFT code, r²SCAN single point with band energies, 2 runs (76 atoms, 8 k-points): 23 s (bands at 19 k-points) and 54 s (bands at 73 k-points) on 16 vCPUs (AMD EPYC).", "Together these used 62 vCPU-minutes."]}}